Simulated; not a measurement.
{"formula": "InO", "space_group": "I4/mmm", "property": "point defect", "of": {"defect": "N on O's site"}, "method": {"name": "r²SCAN supercell at one k-point, searched from several starting structures in PBEsol, corrected for its size, and set against HSE06's band edges", "program": "VASP 6.6.1, with our DFT code for the band edges and the permittivity, and pydefect 0.10.1 for the correction", "known_error": "Twenty-four acceptors' levels were 0.26 eV from measured ones on average, and mostly too deep, and localised holes were up to 0.8 eV too deep; formation energies were 0.5 eV off for Schottky and Frenkel pairs, nearly all in halides, and a like calculation of neutral oxygen vacancies was 0.8 eV off."}, "notes": ["Charges from +3 to −1 were calculated, in a supercell of 48 atoms whose images lie 9.6 Å apart. There, at one mean-value k-point, away from Γ, VASP relaxed 16 defect structures with PBEsol, and then, with r²SCAN, the best at each charge that the defect held. A relaxation stops, often at its first step in the second functional, once it is predicted to gain under 4 meV more in the first or 8 meV in the second, and that gain is counted. One that runs out of steps may have up to 50 meV left. The size correction (after Kumagai and Oba) uses a static permittivity of 9.4 to 11.8 by axis.", "N₂ and O₂ are taken as no richer than at 1000 K and 1 bar, and all else is at 0 K.", "Only the nearest neighbours are listed, so longer bonds may be left out.", "The remaining notes are on the crystal's structure and ground state.", "The gap of an oxide of Zn, Cd, In or tetravalent Sn in r²SCAN is often half the real one."], "caution": "Some of these results are doubtful; see the notes after them.", "structure": {"cell": {"a": 3.914, "c": 9.507}, "sites": [["In", "4e", 0, 0, 0.1458], ["O", "4d", 0, 0.5, 0.25]], "relaxed_in": "r²SCAN", "starting_structure": "a calculated one from the Alexandria database"}, "values": {"host_band_gap_eV": 1.64, "stable_charges": [0, -1], "further_charges_may_be_stable": true, "transition_levels": [{"charges": "0/-1", "above_valence_band_eV": 0.47, "below_conduction_band_eV": 1.16}], "formation_energy_with_fermi_level_at_valence_band_top_eV": {"+3": 3.4, "+2": 2.92, "+1": 3.6, "0": 2.74, "-1": 3.21}, "formation_energy_with_fermi_level_in_mid_gap_eV": 2.39, "growth_for_these_energies": {"favours_the_defect": "most", "chemical_potentials_from_elements_at_0_K_eV": {"N": -1.03, "O": -3.09}, "in_equilibrium_with": ["elemental In", "N₂ gas at 1000 K and 1 bar"]}, "unpaired_electrons": {"0": 1, "-1": 0}}, "ground_state": {"method": "r²SCAN", "program": "our DFT code", "energy_above_hull_meV_per_atom": 0, "magnetic_order": "none"}, "notes_on_the_results": {"notes": ["Aligned by the mean electrostatic potential, HSE06's valence-band top lies 0.35 eV below r²SCAN's, and its conduction-band bottom 0.20 eV above r²SCAN's, whose gap is 1.08 eV with the supercell's settings. Unless it is said below, a deep level stays put while those edges move, so its depth changes by that edge's shift.", "At the level (0/−1) the hole is localised on and around one N (one with 4 In neighbours), though it is at the point of spreading. Its energy is taken from the orbital that it empties, in the distorted cell with that orbital filled, since r²SCAN would spread it out, and moves with the valence-band top from r²SCAN to HSE06. In our tests holes that spread this far over their neighbours came out 0.2 to 0.3 eV too deep in a cell of the usual size. It isn't known whether the defect can turn positive, since no starting structure put a second hole into the first one's distortion.", "At a charge of −1, it has 4 In at 2.14 Å, where O had 4 In at 2.19 Å. At a charge of 0 the defect has the localised hole. 29% of its orbital is on one N, with 22% in all on two In nearby. The N's 4 bonds to In, of 2.14 Å, lengthen by between 0.01 and 0.06 Å.", "The following capture's numbers are only for information, and aren't settled, since the carrier is loosely trapped, and in GaN such a one's emission came out 0.8 eV too low. At a charge of 0 the defect can capture an electron from the conduction-band bottom, which frees 1.16 eV. The atoms then move, by 2.3 amu^½ Å in mass-weighted distance, and give 0.52 eV to phonons, so the emission peaks at 0.64 eV. Of that relaxation, 0.18 eV is the correction for the cell's size, mostly for the ions' polarisation beyond it. The motion and its forces are only those within the cell. By the forces that set off that motion, the phonons' mean energy is 40 meV, and so the Huang–Rhys factor is 13. That makes the band 0.34 eV wide at half its height in the cold, and 0.42 eV at 300 K. The two states' parabolas cross 0.20 eV up, which is the classical barrier to capture without light. Any error in HSE06's gap passes into these energies."]}, "run_times": {"this_property": ["Our DFT code, r²SCAN single point (4 atoms, 128 k-points): 2 s on 4 vCPUs (AMD EPYC 9R45).", "Our DFT code, HSE06 single point with band energies (4 atoms, 243 k-points, bands at 1 k-point): 8 s on 16 vCPUs (AMD EPYC 9R45).", "Our DFT code, r²SCAN single point with band energies (4 atoms, 243 k-points, bands at 4 k-points): 3 s on 4 vCPUs (Intel Xeon 6975P-C).", "Our DFT code, r²SCAN DFPT Γ-point phonons, permittivity and Born charges with their ground state (4 atoms, 288 k-points, further k-points of its own for the field's response): 31 s on 4 vCPUs (Intel Xeon 6975P-C).", "pydefect, finite-size charge corrections, 27 runs: 2 to 4 s each on 4 vCPUs, summing to 85 s.", "Its runs, timed or not, include those on the perfect crystal, and any on an element, but not those behind its hull of competing phases."]}}